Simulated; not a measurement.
{"title": "First ligand exchange, on α-cristobalite SiO₂(101) with 4.9 single silanols per nm²: Ni(EtCp)₂ binds at O–H and loses EtCp as EtCpH", "sort": "first ligand exchange", "process": "Steps of this sort occur in a precursor's half-cycle of atomic layer deposition. These molecules and this surface are one of many combinations that were calculated for comparison, and need not be a working process.", "equation": "O–H* + Ni(EtCp)₂ → O–Ni(EtCp)* + EtCpH", "notation": "A star marks what is bound to the surface. EtCp is ethylcyclopentadienyl.", "surface": "α-cristobalite SiO₂(101) with 4.9 single silanols per nm²", "molecules": ["Ni(EtCp)₂, bis(ethylcyclopentadienyl)nickel", "EtCpH, 1-ethylcyclopentadiene"], "series": [{"series": "on α-cristobalite SiO₂(101) with 4.9 single silanols per nm²: M(EtCp)₂ binds at O–H and loses EtCp as EtCpH", "what_changes": "the central atom M", "here": "Ni"}, {"series": "on α-cristobalite SiO₂(101) with 4.9 single silanols per nm²: NiL₂ binds at O–H and loses L as HL", "what_changes": "the ligand L", "here": "EtCp"}], "method": {"slab": "The slab was cut from the bulk crystal, with two sheets of tetrahedra. Its lowest layers are held at the bulk's places, and their cut bonds are capped with H. Its top was annealed with the learned potential PET-MAD-S 1.6, and r²SCAN+rVV10 then chose among several forms. The cell has r²SCAN+rVV10's own lattice constants. For this record DFT relaxed all but the 40 held atoms of the slab's 112 (Si₃₂H₁₆O₆₄), in a periodic cell of 12.86 by 12.86 Å at 99° (1.63 nm²) that is 27.5 Å high.", "dft": "Plane-wave PAW DFT in our DFT code, with a cutoff of 540 eV (around which the plane waves fade out), the Γ point alone, Gaussian smearing of 0.01 eV and a dipole correction. Each gas is one molecule in a box, at the same cutoff. Structures were converged on r²SCAN+rVV10's own forces, to 0.03 eV/Å unless a doubt says otherwise, by our optimiser, in which a learned potential only chooses the next point. Each energy is then a single point with a search for lower electronic states, magnetic ones included. The values in HSE06-D3(BJ), rev-vdW-DF2, RPBE and ωB97M-V are such single points on r²SCAN+rVV10's structures, and not those methods' own minima or saddles. RPBE has no dispersion term, so can put a state that dispersion binds, as it does a large adsorbed molecule, far too high.", "search": "Paths were searched with the potential PET-MAD (PET-MAD-S 1.6, learned from r²SCAN without spin), with D3(BJ) added. From 16 choices of reacting atoms it relaxed 224 poses with the bonds half made, tried to climb from 32 of them to saddles, and drove the bonds from 20 other starts, and found 47 paths, repeats included. The choices were of these sorts: at an OH bonded to one Si, with that group's own hydrogen; at an OH bonded to one Si, with the proton of a neighbour, an OH bonded to one Si; at an OH bonded to one Si, with that group's own hydrogen, from a start that also touches an OH bonded to one Si. A second learned potential made 188 further searches for saddles and relaxed 200 poses of the adsorbed gas. The path that is given began as the second potential's proposal. 10 of the lowest paths were then tried in DFT. The record gives one that runs downhill from the gas if there is one, and otherwise the lowest, preferring those without side reactions. Each saddle has a negative curvature in DFT, and was followed down on both sides. A lower path, or another reaction altogether, may exist. Any barrier between the gas and the path's start wasn't searched for in DFT.", "zero_point_terms": "They are harmonic, from the vibrations of 19 atoms at and around the reacting bonds, with all the others held. Each is for r²SCAN+rVV10's own states, and needn't suit a method whose value is between others. None is given for a value whose free molecule isn't wholly among those atoms."}, "known_errors": ["This sort of step missed our check against measurements. Against 4 measured apparent activation energies, of silanes with silica's OH and of water with Al–CH₃, with zero-point terms added, r²SCAN+rVV10 was off by 0.27 eV on average (31% of their mean size), and too low in 2. On the same structures the error was 0.26 eV (30%) in HSE06-D3(BJ), 0.28 eV (33%) in rev-vdW-DF2, 0.48 eV (56%) in RPBE. Of 5 differences over 0.3 eV between those cases, r²SCAN+rVV10 had the right sign in 3, and was off by 0.45 eV (55%) on average. One reference was measured in supercritical CO₂, and one is our slope through two measured rates. No barrier of a metal precursor, or on a nitride, was checked. As a rough test of energies, one molecule's ligand exchanges in r²SCAN+rVV10 released this share of a whole cycle's measured heat, which includes the film's condensation: 72% for Al₂O₃.", "In 97 random steps of this kind, searched with one potential, a second search with twice the tries found a path more than 0.1 eV lower, or one with no barrier, in 16, where barriers averaged 0.9 eV. Three slower ones hadn't ended, and neither search can find a mechanism that wasn't among its routes.", "On our structures, mostly of non-metals, VASP's single points repeated 133 of r²SCAN+rVV10's barriers to 0.008 eV on average (1% of their mean size), and 159 reaction energies to 0.012 eV (1%). A finer k-mesh moved such values by under 0.01 eV on average (under 1%), and by 0.17 eV at most.", "Energies are electronic ones, extrapolated to no smearing, with no zero-point, thermal or entropy terms and no spin–orbit coupling. They hold for this slab and coverage, and the slab's size wasn't varied for this case."], "doubts": ["Some of these results are doubtful; see the notes after them."], "reacting_bonds": {"site_and_mechanism": "at an OH bonded to one Si, with that group's own hydrogen, from a start that also touches an OH bonded to one Si (as the search began, since a pair that it drew together doesn't meet on the path)", "bonds_to_form": ["H109–C114", "Ni113–O105"], "bonds_to_break": ["O105–H109"], "pairs_that_the_search_drew_together": ["Ni113–O98"], "bonds_free_to_break_or_stay": ["Ni113–C114", "Ni113–C115", "Ni113–C118", "Ni113–C119", "Ni113–C120"]}, "outcome": "One saddle was found on the path. The path's largest rise is from the path's start to the products apart.", "values": [{"quantity": "barrier", "definition": "The energy of the saddle less that of the path's start.", "eV": {"r²SCAN+rVV10": 0.89, "HSE06-D3(BJ)": 0.95, "rev-vdW-DF2": 0.94, "RPBE": 1.37, "ωB97M-V": 1.07}, "agreement": "The slab's 4 methods with dispersion span 0.18 eV, or 20% of r²SCAN+rVV10's value.", "zero_point_term_to_add_eV": {"r²SCAN+rVV10": -0.12}}, {"quantity": "saddle's energy from the gas", "definition": "The energy of the saddle less that of the reactants apart. It's negative where the saddle lies below the gas's level.", "eV": {"r²SCAN+rVV10": 0.05, "HSE06-D3(BJ)": 0.05, "rev-vdW-DF2": 0.21, "RPBE": 1.72, "ωB97M-V": 0.21}, "agreement": "The slab's 4 methods with dispersion agree on the sign, and span 0.16 eV. RPBE, without dispersion, has the same sign as r²SCAN+rVV10."}, {"quantity": "reverse barrier", "definition": "The energy of the saddle less that of the path's end.", "eV": {"r²SCAN+rVV10": 0.5, "HSE06-D3(BJ)": 0.49, "rev-vdW-DF2": 0.47, "RPBE": 0.46, "ωB97M-V": 0.72}, "agreement": "The slab's 4 methods with dispersion span 0.25 eV, or 50% of r²SCAN+rVV10's value.", "zero_point_term_to_add_eV": {"r²SCAN+rVV10": -0.14}}, {"quantity": "largest rise", "definition": "Each method's own largest rise from one state to a later one, between the reactants and the products, among the states that it calculated. In r²SCAN+rVV10 it's from the path's start to the products apart.", "eV": {"r²SCAN+rVV10": 1.17, "HSE06-D3(BJ)": 1.04, "rev-vdW-DF2": 1.01, "RPBE": 1.72, "ωB97M-V": 1.07}, "agreement": "The slab's 4 methods with dispersion span 0.16 eV, or 14% of r²SCAN+rVV10's value."}, {"quantity": "adsorption energy", "definition": "The energy of the path's start less that of the reactants apart. It's negative where the gas binds, before it reacts. Only places near the reacting sites were searched.", "eV": {"r²SCAN+rVV10": -0.84, "HSE06-D3(BJ)": -0.9, "rev-vdW-DF2": -0.73, "RPBE": 0.35, "ωB97M-V": -0.86}, "agreement": "The slab's 4 methods with dispersion agree on the sign, and span 0.17 eV, or 20% of r²SCAN+rVV10's value. RPBE, without dispersion, has the opposite sign to r²SCAN+rVV10."}, {"quantity": "reaction energy", "definition": "The energy of the products apart less that of the reactants apart. It's negative where the step releases energy. The surface after was relaxed from this path's end, and may not be in its lowest form.", "eV": {"r²SCAN+rVV10": 0.33, "HSE06-D3(BJ)": 0.15, "rev-vdW-DF2": 0.28, "RPBE": 0.36, "ωB97M-V": 0.21}, "agreement": "The slab's 4 methods with dispersion agree on the sign, and span 0.18 eV, or 55% of r²SCAN+rVV10's value. RPBE, without dispersion, has the same sign as r²SCAN+rVV10."}, {"quantity": "reaction energy to the lowest product found", "definition": "The same equation's energy, to the lowest product of a separate search over sites and conformers, which a learned potential proposed and DFT relaxed. No path to that product was calculated. This case's series take this value. Its route or site, before it relaxed: at an OH bonded to one Si, with that group's own hydrogen, from a start that also touches an OH bonded to one Si. In it O98 is bonded to Si74 and Ni113; O105 is bonded to H109 and Si81; Ni113 is bonded to O98, C136, C135, C134, C130 and C131. It's the lower of the two in r²SCAN+rVV10, but in rev-vdW-DF2 and RPBE the product of the plain reaction energy lies lower.", "eV": {"r²SCAN+rVV10": 0.23, "HSE06-D3(BJ)": 0.05, "rev-vdW-DF2": 0.33, "RPBE": 0.7, "ωB97M-V": 0.02}, "agreement": "The slab's 4 methods with dispersion agree on the sign, and span 0.31 eV, or 135% of r²SCAN+rVV10's value. RPBE, without dispersion, has the same sign as r²SCAN+rVV10."}, {"quantity": "reaction energy before anything leaves", "definition": "The energy of the path's end less that of the reactants apart.", "eV": {"r²SCAN+rVV10": -0.45, "HSE06-D3(BJ)": -0.44, "rev-vdW-DF2": -0.25, "RPBE": 1.26, "ωB97M-V": -0.51}, "agreement": "The slab's 4 methods with dispersion agree on the sign, and span 0.26 eV, or 58% of r²SCAN+rVV10's value. RPBE, without dispersion, has the opposite sign to r²SCAN+rVV10."}, {"quantity": "desorption energy of what leaves", "definition": "The energy of the products apart less that of the path's end. It includes the surface's relaxation afterwards, and no barrier to it was searched for.", "eV": {"r²SCAN+rVV10": 0.78, "HSE06-D3(BJ)": 0.59, "rev-vdW-DF2": 0.54, "RPBE": -0.9, "ωB97M-V": 0.72}, "agreement": "The slab's 4 methods with dispersion agree on the sign, and span 0.24 eV, or 31% of r²SCAN+rVV10's value. RPBE, without dispersion, has the opposite sign to r²SCAN+rVV10."}], "rate_constants": {"about": "log₁₀ of rates in s⁻¹ over one saddle at one site, by harmonic transition-state theory. Each takes its method's energies, and r²SCAN+rVV10's quantum vibrations of the atoms that the zero-point terms cover, with those under 50 cm⁻¹ raised to that. The spread is that of the methods with dispersion. It isn't the whole error, since tunnelling, other paths, anharmonic motion and the other atoms' entropy are left out. None is given where a barrier is too low for the theory, or from a molecule that the method binds by under 3kT. They haven't been checked against measurements, and aren't rates of growth or etching.", "tables": [{"of": "From the path's start over the saddle. The molecule can desorb instead, so this doesn't rank gases by how readily they react. The products lie above this saddle, so the whole step can be far slower.", "rates": [{"celsius": 100, "log10_per_second": {"r²SCAN+rVV10": 1.7, "HSE06-D3(BJ)": 1.0, "rev-vdW-DF2": 1.1, "RPBE": null, "ωB97M-V": -0.7}, "spread_in_decades": 2.4}, {"celsius": 200, "log10_per_second": {"r²SCAN+rVV10": 3.9, "HSE06-D3(BJ)": 3.4, "rev-vdW-DF2": 3.4, "RPBE": null, "ωB97M-V": 2.0}, "spread_in_decades": 1.9}, {"celsius": 300, "log10_per_second": {"r²SCAN+rVV10": 5.4, "HSE06-D3(BJ)": 4.9, "rev-vdW-DF2": 4.9, "RPBE": null, "ωB97M-V": 3.8}, "spread_in_decades": 1.6}, {"celsius": 400, "log10_per_second": {"r²SCAN+rVV10": 6.4, "HSE06-D3(BJ)": 6.0, "rev-vdW-DF2": 6.0, "RPBE": null, "ωB97M-V": 5.0}, "spread_in_decades": 1.4}]}, {"of": "Backwards from the path's end over the saddle. The molecule can desorb instead, so this doesn't rank gases by how readily they react.", "rates": [{"celsius": 100, "log10_per_second": {"r²SCAN+rVV10": 7.7, "HSE06-D3(BJ)": 7.8, "rev-vdW-DF2": 8.2, "RPBE": null, "ωB97M-V": 4.7}, "spread_in_decades": 3.5}, {"celsius": 200, "log10_per_second": {"r²SCAN+rVV10": 8.8, "HSE06-D3(BJ)": 8.9, "rev-vdW-DF2": 9.2, "RPBE": null, "ωB97M-V": 6.4}, "spread_in_decades": 2.8}, {"celsius": 300, "log10_per_second": {"r²SCAN+rVV10": 9.5, "HSE06-D3(BJ)": 9.6, "rev-vdW-DF2": 9.8, "RPBE": null, "ωB97M-V": 7.6}, "spread_in_decades": 2.2}, {"celsius": 400, "log10_per_second": {"r²SCAN+rVV10": 10.0, "HSE06-D3(BJ)": 10.1, "rev-vdW-DF2": 10.3, "RPBE": null, "ωB97M-V": 8.4}, "spread_in_decades": 1.9}]}]}, "notes": ["Where two minima follow each other on the path, the saddle between them wasn't located. They can differ in conformation or in bonding."], "states": {"about": "All of these are r²SCAN+rVV10's, unless a key names another method. An atom's number is its place in the cell, and a bonded neighbour is any atom within about 1.3 times the sum of the covalent radii, which at a saddle can be a mere contact. Energies count from the surface before the step, with any arriving gas far away. An imaginary wavenumber is from DFT's curvature along a direction that the optimiser's model gave, so its size is a lower limit. Stiff vibrations are the harmonic ones above 1300 cm⁻¹, of the atoms around the reacting bonds alone. Atoms' moments are Hirshfeld's. A slab's gap and edges are those of the whole thin slab at its k-points, surface states and underside included, so they aren't the material's own. Where a molecule has no bound empty level, its LUMO is a state of its box. The dipole is the whole cell's, and is positive where its positive end is on top.", "in_order": [{"state": "the surface before the step", "is": "a minimum", "lengths_Å": {"O105–H109": 0.96}, "stiff_vibrations_per_cm": [3731, 3802], "bonded_neighbours_Å": {"O98": "H102 0.97, Si74 1.63", "O105": "H109 0.96, Si81 1.63", "H109": "O105 0.96"}, "bader_charges_e": {"O98": -1.46, "O105": -1.45, "H109": 0.62}, "gap_eV": {"r²SCAN+rVV10": 6.72, "HSE06-D3(BJ)": 7.77}, "band_edges_from_the_vacuum_eV": {"r²SCAN+rVV10": {"highest_filled": -8.31, "lowest_empty": -1.59}, "HSE06-D3(BJ)": {"highest_filled": -9.17, "lowest_empty": -1.4}}, "dipole_e_Å": -0.08}, {"state": "the arriving gas", "is": "a molecule of NiC₁₄H₁₈", "lengths_Å": {"Ni113–C114": 2.16, "Ni113–C115": 2.17, "Ni113–C118": 2.16, "Ni113–C119": 2.17, "Ni113–C120": 2.17}, "bonded_neighbours_Å": {"Ni113": "10 C at 2.16 to 2.17", "C114": "H121 1.08, C120 1.42, C115 1.43, Ni113 2.16", "C115": "C118 1.42, C114 1.43, C116 1.50, Ni113 2.17", "C118": "H127 1.08, C119 1.42, C115 1.42, Ni113 2.16", "C119": "H128 1.08, C120 1.42, C118 1.42, Ni113 2.17", "C120": "H129 1.08, C119 1.42, C114 1.42, Ni113 2.17"}, "bader_charges_e": {"Ni113": 0.82, "C114": -0.13, "C115": -0.1, "C118": -0.13, "C119": -0.12, "C120": -0.12}, "moments_muB": {"molecule": 2.0, "Ni113": 1.22}, "homo_lumo_gap_eV": {"r²SCAN+rVV10": 1.85, "HSE06-D3(BJ)": 3.44}}, {"state": "the path's start", "is": "a minimum", "energy_eV": -0.84, "lengths_Å": {"H109–C114": 2.47, "Ni113–O105": 3.63, "O105–H109": 0.97, "Ni113–O98": 5.39, "Ni113–C114": 2.18, "Ni113–C115": 2.23, "Ni113–C118": 2.17, "Ni113–C119": 2.14, "Ni113–C120": 2.14}, "bonded_neighbours_Å": {"O98": "H102 0.96, Si74 1.63", "O105": "H109 0.97, Si81 1.62", "H109": "O105 0.97", "Ni113": "10 C at 2.14 to 2.23", "C114": "H121 1.08, C120 1.42, C115 1.43, Ni113 2.18", "C115": "C118 1.42, C114 1.43, C116 1.50, Ni113 2.23", "C118": "H127 1.08, C119 1.42, C115 1.42, Ni113 2.17", "C119": "H128 1.08, C120 1.42, C118 1.42, Ni113 2.14", "C120": "H129 1.08, C119 1.42, C114 1.42, Ni113 2.14"}, "bader_charges_e": {"O98": -1.44, "O105": -1.46, "H109": 0.6, "Ni113": 0.81, "C114": -0.15, "C115": -0.1, "C118": -0.13, "C119": -0.12, "C120": -0.12, "sum over the atoms from the gas": 0.07}, "moments_muB": {"cell": 2.0, "Ni113": 1.21}, "gap_eV": {"r²SCAN+rVV10": 1.75, "HSE06-D3(BJ)": 3.33}, "dipole_e_Å": 0.34}, {"state": "intermediate 1", "is": "a minimum", "energy_eV": -0.31, "lengths_Å": {"H109–C114": 1.98, "Ni113–O105": 2.33, "O105–H109": 0.99, "Ni113–O98": 4.56, "Ni113–C114": 3.21, "Ni113–C115": 2.86, "Ni113–C118": 2.09, "Ni113–C119": 2.07, "Ni113–C120": 2.82}}, {"state": "the saddle", "is": "a saddle", "energy_eV": 0.05, "lengths_Å": {"H109–C114": 1.34, "Ni113–O105": 2.06, "O105–H109": 1.3, "Ni113–O98": 4.27, "Ni113–C114": 3.02, "Ni113–C115": 2.77, "Ni113–C118": 2.17, "Ni113–C119": 2.18, "Ni113–C120": 2.75}, "angles_deg": {"O105–H109–C114": 160, "Ni113–C114–H109": 52, "H109–O105–Ni113": 90, "C114–Ni113–O105": 58, "C115–Ni113–O105": 74, "C118–Ni113–O105": 103, "C119–Ni113–O105": 104, "C120–Ni113–O105": 75}, "imaginary_wavenumber_per_cm": 1016, "bonded_neighbours_Å": {"O98": "H102 0.96, Si74 1.63", "O105": "Si81 1.61, Ni113 2.06", "H109": "C114 1.34", "Ni113": "O105 2.06, C135 2.12, C134 2.14, C118 2.17, C119 2.18, C136 2.19, C131 2.23, C130 2.25", "C114": "H121 1.09, H109 1.34, C120 1.44, C115 1.45", "C115": "C118 1.40, C114 1.45, C116 1.49", "C118": "H127 1.08, C115 1.40, C119 1.45, Ni113 2.17", "C119": "H128 1.08, C120 1.39, C118 1.45, Ni113 2.18", "C120": "H129 1.08, C119 1.39, C114 1.44"}, "bader_charges_e": {"O98": -1.45, "O105": -1.48, "H109": 0.42, "Ni113": 0.93, "C114": -0.22, "C115": -0.03, "C118": -0.16, "C119": -0.14, "C120": -0.05}, "moments_muB": {"cell": 2.0, "Ni113": 1.31}, "gap_eV": {"r²SCAN+rVV10": 1.62, "HSE06-D3(BJ)": 3.05}, "dipole_e_Å": 0.38}, {"state": "the path's end", "is": "a minimum", "energy_eV": -0.45, "lengths_Å": {"H109–C114": 1.09, "Ni113–O105": 1.98, "O105–H109": 2.4, "Ni113–O98": 4.06, "Ni113–C114": 3.01, "Ni113–C115": 2.71, "Ni113–C118": 2.25, "Ni113–C119": 2.21, "Ni113–C120": 2.62}, "bonded_neighbours_Å": {"O98": "H102 0.97, Si74 1.62", "O105": "Si81 1.59, Ni113 1.98", "H109": "C114 1.09", "Ni113": "O105 1.98, C135 2.17, C134 2.18, C119 2.21, C136 2.22, C131 2.24, C118 2.25, C130 2.25", "C114": "H109 1.09, H121 1.10, C120 1.49, C115 1.50", "C115": "C118 1.37, C116 1.49, C114 1.50", "C118": "H127 1.08, C115 1.37, C119 1.47, Ni113 2.25", "C119": "H128 1.08, C120 1.36, C118 1.47, Ni113 2.21", "C120": "H129 1.08, C119 1.36, C114 1.49"}, "bader_charges_e": {"O98": -1.46, "O105": -1.54, "H109": 0.09, "Ni113": 0.97, "C114": 0.01, "C115": -0.03, "C118": -0.13, "C119": -0.12, "C120": -0.05}, "moments_muB": {"cell": 2.0, "Ni113": 1.34}, "gap_eV": {"r²SCAN+rVV10": 1.72, "HSE06-D3(BJ)": 3.26}, "dipole_e_Å": 0.72}, {"state": "the surface after the step", "is": "a minimum", "lengths_Å": {"Ni113–O105": 1.81, "Ni113–O98": 3.99}, "stiff_vibrations_per_cm": [3688], "bonded_neighbours_Å": {"O98": "H102 0.97, Si74 1.64", "O105": "Si81 1.61, Ni113 1.81", "Ni113": "O105 1.81, C136 2.08, C130 2.09, C135 2.11, C134 2.13, C131 2.13"}, "bader_charges_e": {"O98": -1.46, "O105": -1.49, "Ni113": 0.9}, "moments_muB": {"cell": 2.0, "Ni113": 1.38, "O105": 0.12}, "gap_eV": {"r²SCAN+rVV10": 1.87, "HSE06-D3(BJ)": 3.45}, "band_edges_from_the_vacuum_eV": {"r²SCAN+rVV10": {"highest_filled": -5.52, "lowest_empty": -3.65}, "HSE06-D3(BJ)": {"highest_filled": -6.19, "lowest_empty": -2.75}}, "dipole_e_Å": 0.37}, {"state": "the leaving gas", "is": "a molecule of C₇H₁₀", "lengths_Å": {"H109–C114": 1.1}, "bonded_neighbours_Å": {"H109": "C114 1.10", "C114": "H109 1.10, H121 1.10, C120 1.50, C115 1.50", "C115": "C118 1.35, C116 1.49, C114 1.50", "C118": "H127 1.08, C115 1.35, C119 1.46", "C119": "H128 1.08, C120 1.35, C118 1.46", "C120": "H129 1.08, C119 1.35, C114 1.50"}, "bader_charges_e": {"H109": 0.02, "C114": 0.01, "C115": -0.04, "C118": -0.05, "C119": -0.04, "C120": -0.05}, "homo_lumo_gap_eV": {"r²SCAN+rVV10": 3.97, "HSE06-D3(BJ)": 4.78}}]}, "structures": {"about": "Positions in Å of the reacting groups and the atoms that hold them, with the vacuum along +z. The slab is periodic in its plane, so two bonded atoms may be printed a cell apart. The minima and saddles are r²SCAN+rVV10's.", "the path's start": "Si74 1.22 10.59 12.39; Si81 5.07 12.32 12.75; O98 1.42 11.14 13.91; H102 2.18 10.77 14.38; O105 4.93 11.53 14.16; H109 5.04 12.02 14.98; Ni113 4.96 13.66 17.09; C114 6.04 11.77 17.23; C115 6.98 12.76 16.83; C116 7.89 12.70 15.64; C117 9.23 12.03 16.00; C118 7.00 13.75 17.85; C119 6.10 13.37 18.88; C120 5.50 12.14 18.49; H121 5.81 10.86 16.68; H122 8.08 13.71 15.26; H123 7.42 12.14 14.83; H124 9.88 11.98 15.12; H125 9.75 12.59 16.78; H126 9.07 11.01 16.36; H127 7.60 14.65 17.83; H128 5.88 13.92 19.78; H129 4.76 11.59 19.05; C130 3.43 15.15 17.52; C131 4.30 15.65 16.51; C132 5.11 16.90 16.57; C133 4.37 18.09 15.96; C134 4.21 14.76 15.40; C135 3.27 13.72 15.73; C136 2.80 13.97 17.05; H137 3.29 15.60 18.50; H138 5.35 17.12 17.62; H139 6.05 16.75 16.04; H140 3.42 18.27 16.46; H141 4.15 17.91 14.90; H142 4.97 19.00 16.03; H143 4.73 14.87 14.46; H144 2.98 12.89 15.10; H145 2.10 13.36 17.60", "the saddle": "Si74 1.25 10.56 12.39; Si81 5.10 12.29 12.86; O98 1.46 11.07 13.92; H102 2.34 10.88 14.29; O105 4.92 11.63 14.31; H109 5.82 10.84 14.82; Ni113 4.79 12.65 16.09; C114 6.63 10.28 15.74; C115 7.31 11.53 16.03; C116 8.50 12.05 15.30; C117 9.80 11.43 15.82; C118 6.65 12.14 17.09; C119 5.60 11.25 17.56; C120 5.63 10.11 16.76; H121 7.14 9.46 15.26; H122 8.55 13.14 15.39; H123 8.40 11.83 14.23; H124 10.66 11.82 15.26; H125 9.95 11.67 16.88; H126 9.79 10.35 15.72; H127 6.96 13.06 17.57; H128 4.99 11.40 18.43; H129 4.95 9.27 16.84; C130 4.03 14.16 17.57; C131 4.58 14.84 16.45; C132 5.67 15.86 16.47; C133 5.09 17.28 16.51; C134 3.87 14.41 15.30; C135 2.87 13.47 15.71; C136 2.98 13.32 17.12; H137 4.38 14.24 18.59; H138 6.31 15.70 17.34; H139 6.29 15.75 15.58; H140 4.47 17.42 17.39; H141 4.49 17.48 15.62; H142 5.90 18.02 16.54; H143 4.06 14.75 14.29; H144 2.21 12.90 15.07; H145 2.39 12.65 17.73", "the path's end": "Si74 1.29 10.58 12.38; Si81 5.05 12.22 12.86; O98 1.61 11.11 13.88; H102 2.56 11.15 14.10; O105 4.76 11.49 14.25; H109 6.54 9.96 14.75; Ni113 4.82 12.37 16.02; C114 6.81 10.13 15.79; C115 7.38 11.48 16.04; C116 8.53 12.05 15.30; C117 9.86 11.46 15.77; C118 6.74 12.02 17.13; C119 5.70 11.09 17.59; C120 5.69 10.01 16.76; H121 7.57 9.36 16.00; H122 8.55 13.14 15.42; H123 8.40 11.86 14.23; H124 10.69 11.89 15.19; H125 10.03 11.67 16.82; H126 9.89 10.38 15.62; H127 7.01 12.95 17.62; H128 5.10 11.23 18.47; H129 5.03 9.16 16.83; C130 4.26 13.88 17.60; C131 4.67 14.57 16.42; C132 5.77 15.58 16.32; C133 5.24 17.00 16.52; C134 3.79 14.19 15.38; C135 2.84 13.26 15.90; C136 3.13 13.08 17.28; H137 4.74 13.94 18.56; H138 6.54 15.36 17.06; H139 6.25 15.51 15.34; H140 4.74 17.09 17.49; H141 4.51 17.25 15.75; H142 6.04 17.73 16.47; H143 3.87 14.53 14.35; H144 2.06 12.75 15.35; H145 2.60 12.42 17.95"}, "notes_on_the_results": {"doubts": ["Intermediate 1 lies 0.53 eV above the path's start. No path up to it was converged, so a higher saddle may lie there."]}, "run_times": ["search for the step's paths with the learned potential PET-MAD and D3(BJ) (145 atoms): 8,147 s on 16 vCPUs (AMD EPYC).", "first guesses at the step's saddles with the learned potential PET-MAD and D3(BJ) (145 atoms): 711 s on 16 vCPUs (AMD EPYC).", "searches for saddles and their ends with a learned potential, and not DFT, 3 runs (145 atoms): 31 to 197 s each on one shared H100.", "turning groups about their bonds, with no energies: 3 s on 4 vCPUs (AMD EPYC).", "relaxations with a learned potential, and not DFT, 2 runs (128 to 145 atoms): 28 to 45 s each on one shared H100.", "checks of the proposed structures with the learned potential PET-MAD and D3(BJ), 2 runs (145 atoms): 110 to 310 s each on 8 vCPUs (Intel Xeon).", "r²SCAN+rVV10 relaxation in our DFT code, with the learned potential PET-MAD choosing the steps, 10 runs (112 to 145 atoms): 40 to 1,585 s each on 16 vCPUs (AMD EPYC, Intel Xeon).", "r²SCAN+rVV10 single point in our DFT code, with a search for lower electronic states, 14 runs (112 to 145 atoms): 43 to 336 s each on 16 vCPUs (AMD EPYC, AMD EPYC 9755, Intel Xeon, Intel Xeon 6975P-C).", "r²SCAN+rVV10 relaxation of a molecule in our DFT code, with the learned potential PET-MAD choosing the steps (33 atoms): 97 s on 16 vCPUs (AMD EPYC).", "r²SCAN+rVV10 single point of a molecule in our DFT code, with a search for lower electronic states (33 atoms): 97 s on 16 vCPUs (Intel Xeon).", "r²SCAN+rVV10 search for saddles and their ends in our DFT code, with the learned potential PET-MAD choosing the steps, 2 runs (145 atoms): 996 to 7,145 s each on 16 vCPUs (Intel Xeon).", "search for the lowest product with the learned potential PET-MAD and D3(BJ) (145 atoms): 666 s on 16 vCPUs (AMD EPYC).", "r²SCAN+rVV10 relaxation of a molecule in our DFT code, with the learned potential PET-MAD choosing the steps, 2 runs (17 atoms): 47 to 171 s each on 8 vCPUs (Intel Xeon).", "r²SCAN+rVV10 single point of a molecule in our DFT code, with a search for lower electronic states, 2 runs (17 atoms): 75 to 183 s each on 8 vCPUs (Intel Xeon).", "rev-vdW-DF2 single point in our DFT code, with a search for lower electronic states, 2 runs (112 to 128 atoms): 34 to 115 s each on 16 vCPUs (AMD EPYC, Intel Xeon).", "RPBE single point in our DFT code, with a search for lower electronic states, 2 runs (112 to 128 atoms): 29 to 150 s each on 16 vCPUs (AMD EPYC, Intel Xeon).", "HSE06-D3(BJ) single point in our DFT code, with a search for lower electronic states (128 atoms): 474 s on 16 vCPUs (Intel Xeon 6975P-C).", "ωB97M-V single point in our DFT code, with a search for lower electronic states (128 atoms): 2,094 s on 16 vCPUs (Intel Xeon).", "rev-vdW-DF2 single point of a molecule in our DFT code, with a search for lower electronic states (33 atoms): 65 s on 16 vCPUs (Intel Xeon).", "RPBE single point of a molecule in our DFT code, with a search for lower electronic states (33 atoms): 71 s on 16 vCPUs (Intel Xeon).", "HSE06-D3(BJ) single point of a molecule in our DFT code, with a search for lower electronic states (33 atoms): 89 s on 16 vCPUs (Intel Xeon 6975P-C).", "ωB97M-V single point of a molecule in our DFT code, with a search for lower electronic states (33 atoms): 611 s on 16 vCPUs (Intel Xeon).", "rev-vdW-DF2 single point of a molecule in our DFT code, with a search for lower electronic states (17 atoms): 33 s on 8 vCPUs (Intel Xeon).", "RPBE single point of a molecule in our DFT code, with a search for lower electronic states (17 atoms): 15 s on 8 vCPUs (AMD EPYC).", "HSE06-D3(BJ) single point of a molecule in our DFT code, with a search for lower electronic states (17 atoms): 46 s on 8 vCPUs (Intel Xeon).", "ωB97M-V single point of a molecule in our DFT code, with a search for lower electronic states (17 atoms): 84 s on 8 vCPUs (AMD EPYC).", "HSE06-D3(BJ) single point in our DFT code, with a search for lower electronic states (112 atoms): 18 s on one H200.", "ωB97M-V single point in our DFT code, with a search for lower electronic states (112 atoms): 29 s on one H200.", "rev-vdW-DF2 single points on 4 structures in our DFT code, with a search for lower electronic states (145 atoms): 1,475 s on 16 vCPUs (Intel Xeon).", "RPBE single points on 4 structures in our DFT code, with a search for lower electronic states (145 atoms): 298 s on 16 vCPUs (AMD EPYC 9755).", "HSE06-D3(BJ) single points on 4 structures in our DFT code, with a search for lower electronic states (145 atoms): 2,491 s on 16 vCPUs (Intel Xeon).", "ωB97M-V single points on 4 structures in our DFT code, with a search for lower electronic states (145 atoms): 203 s on one H100.", "r²SCAN+rVV10 force constants by finite differences in our DFT code, 6 runs (33 to 145 atoms): 234 to 3,531 s each on 16 vCPUs (AMD EPYC, AMD EPYC 9755, Intel Xeon, Intel Xeon 6975P-C).", "r²SCAN+rVV10 force constants by finite differences in our DFT code (17 atoms): 287 s on 8 vCPUs (AMD EPYC)."]}